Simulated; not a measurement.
{"material": "amorphous Zr₅₀B₃₁Al₁₉", "nominal_atomic_percent": {"Al": 19.0, "B": 31.0, "Zr": 50.0}, "how_its_cells_were_made": "The learned potential PET-MAD-S 1.6 cooled 6 melts of about 100 atoms (starting temperature 3600 to 3900 K) at 99 to 110 K/ps, with its pressure corrected to DFT's, to 45% of their starting temperature, and then to 300 K in a few ps. VASP, in r²SCAN at one k-point, without spin, then relaxed each glass's atoms and volume at 0 K. So fast a quench leaves more disorder than a real glass has, and the composition may really crystallise or unmix.", "cell": "Number 2 of 6. One cell's values scatter about the glass's.", "atoms_in_the_cell": {"Al": 19, "B": 31, "Zr": 50}, "structure": {"method": "A learned potential's quench, relaxed in r²SCAN by VASP.", "cubic_cell_side_angstrom": 11.805, "positions_angstrom": {"Al": [[11.37, 11.0, 8.26], [8.8, 4.12, 1.1], [4.77, 8.24, 11.02], [5.32, 10.12, 1.03], [11.58, 9.29, 1.09], [8.57, 10.62, 8.4], [0.53, 1.45, 7.03], [4.81, 4.33, 9.31], [1.04, 4.55, 5.17], [3.58, 3.49, 4.76], [0.64, 10.81, 5.84], [5.64, 1.55, 3.99], [7.98, 5.7, 6.12], [10.99, 4.19, 3.36], [9.96, 0.6, 5.58], [6.98, 3.46, 5.25], [5.0, 2.52, 6.85], [9.53, 1.52, 8.18], [7.91, 10.84, 4.26]], "B": [[8.79, 5.22, 9.06], [0.86, 5.86, 7.07], [1.34, 6.93, 5.7], [2.73, 9.24, 9.09], [3.99, 3.14, 0.13], [6.93, 9.5, 2.67], [10.46, 1.92, 3.87], [2.49, 6.54, 6.93], [3.14, 5.93, 2.18], [8.53, 7.73, 5.48], [6.16, 8.11, 9.04], [8.55, 1.83, 0.4], [1.67, 6.0, 8.58], [4.75, 10.89, 6.56], [3.37, 10.79, 1.89], [1.02, 2.75, 0.18], [9.58, 5.31, 7.48], [1.22, 9.96, 9.61], [0.61, 8.43, 5.28], [2.62, 2.15, 11.79], [0.58, 10.5, 11.11], [9.34, 9.66, 0.69], [4.76, 0.49, 7.55], [3.01, 0.09, 3.1], [7.85, 9.08, 1.24], [5.55, 11.61, 11.21], [0.01, 3.37, 10.74], [6.95, 5.29, 0.88], [9.61, 3.89, 8.3], [2.05, 5.96, 0.88], [11.3, 8.81, 4.14]], "Zr": [[10.02, 11.79, 11.19], [1.51, 7.71, 10.89], [7.67, 11.53, 1.39], [10.84, 2.14, 1.39], [3.22, 8.28, 1.72], [2.72, 4.0, 7.43], [7.34, 0.87, 10.04], [8.3, 5.54, 3.34], [6.24, 7.41, 1.61], [0.81, 8.3, 7.8], [0.81, 1.16, 10.09], [9.51, 3.22, 10.47], [9.86, 3.35, 5.84], [7.29, 3.58, 8.16], [5.22, 5.44, 6.52], [3.89, 7.09, 8.7], [9.09, 7.04, 0.29], [6.46, 3.13, 11.63], [2.19, 4.39, 10.55], [3.05, 10.68, 11.12], [4.43, 5.55, 0.19], [10.61, 11.2, 3.09], [5.15, 10.34, 8.92], [7.02, 0.58, 6.52], [3.37, 0.65, 5.38], [1.63, 10.0, 3.48], [4.53, 1.08, 1.33], [10.57, 9.12, 10.11], [4.23, 1.54, 9.83], [9.89, 9.56, 6.07], [6.84, 6.09, 10.23], [3.22, 8.93, 6.14], [5.49, 4.39, 2.79], [2.24, 3.72, 2.04], [6.41, 7.56, 4.44], [7.44, 9.49, 10.76], [5.03, 10.44, 3.84], [11.02, 6.13, 9.34], [3.45, 6.39, 4.43], [0.78, 6.85, 3.06], [0.07, 3.8, 8.19], [2.51, 11.4, 8.0], [0.87, 1.58, 4.21], [8.56, 7.52, 8.2], [9.22, 8.49, 3.08], [1.34, 0.27, 1.23], [10.69, 6.53, 5.64], [6.49, 9.05, 6.63], [11.58, 5.09, 0.59], [8.26, 2.11, 3.17]]}}, "density": {"method": "The volume that VASP's r²SCAN gave after the learned potential's quench.", "known_error": "Against 31 measured amorphous metals it was 3% high on average, and its root-mean-square error in a change was 9%.", "g_per_cm3": 5.46}, "resistivity": {"method": "Calculated by the Kubo–Greenwood formula, in r²SCAN without spin, by our plane-wave PAW DFT code, at 500 eV on a shifted 3×3×3 mesh. The formula's delta function is broadened to a half-width of 0.1 eV at 1/e of its height. The conductivity is averaged over the axes. The structure is VASP's relaxed one, with no thermal motion, so the temperature enters only by the Fermi function. Spin–orbit coupling, localisation beyond the cell, and a real sample's impurities, voids and surfaces are left out.", "known_error": "It narrowly missed our bar on 93 measured amorphous metals with under 40% of Mn, Fe and Co. It was about 10% low on average, and the root-mean-square error of the logarithm was 26% (32% among films), against 53% for one constant. By a split made afterwards, the 71 that are based on transition metals give 21% against 28%, with 83% of clearly different pairs in the right order, where our bar is 85%. All ten that measure over 300 µΩ cm came out at 0.4 to 0.7 of that. Only one of the 93 held nitrogen, and none was a boride or phosphide of an early transition metal.", "cautions": ["Some of these results are doubtful; see the notes after them."], "at_300_k_microohm_cm": 219.0, "at_other_broadenings_microohm_cm": {"0.05 eV": 228.0, "0.2 eV": 206.0, "0.4 eV": 198.0}, "notes_on_the_results": {"cautions": ["In this cell, the program found no broadening at which the conductivity is level at 300 K.", "The ten checked alloys that were calculated at over 200 µΩ cm came out at 0.5 to 1.4 of their measured values, and mostly too low."]}}, "density_of_states": {"method": "Our sums over the same levels, in r²SCAN without spin, by our plane-wave PAW DFT code, each broadened by exp(−x²/s²) with s = 0.15 eV, and counting both spins.", "known_error": "It wasn't checked against measurements. A measured Sommerfeld coefficient is larger than the bare one, by the electrons' coupling to vibrations and spins.", "at_the_fermi_level_per_ev_and_atom": 0.56}, "run_times": ["r²SCAN ground state and Kubo–Greenwood sums in our DFT code (100 atoms): 141 s on 16 vCPUs (AMD EPYC)."]}